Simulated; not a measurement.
{"material": "PtSn on α-Ga₂O₃(0001)", "family": "contacts to zinc oxide and gallium oxide", "design": {"semiconductor": "alpha-Ga2O3", "face": "(0001)", "contact": "PtSn"}, "name": "PtSn on α-Ga₂O₃(0001)", "semiconductor": "alpha-Ga2O3", "semiconductor_face": "(0001)", "contact": "PtSn", "contact_structure": "relaxed from COD 1539840", "contact_space_group": "P6_3/mmc", "spin": "none, so any magnetic order is left out", "terminating_element": null, "segregated_element": null, "method": "Periodic cells of alternating semiconductor and contact, each with two interfaces and its own orientation of the contact, which takes the strain. The learned potential PET-MAD chose each cell's endings and arrangement. Our DFT code then relaxed all but the semiconductor's middle in r²SCAN (PAW, 480 eV). A barrier joins r²SCAN's Fermi level to the bulk's HSE06 band edges through the electrostatic potential in that middle, with spin–orbit coupling in the valence edge. It and the interface energy are means of the cell's two interfaces. The interface energy is against the bulk semiconductor and the strained contact, whose strain energy is the learned potential's, at the chemical potentials given, which are in the middle of any range that is left free, and against the pure element for any added atoms. That with no reservoir has each cell at the potentials that favour it least, of those that the two crystals allow. A relaxation has settled once its forces are under 0.12 eV/Å and the next step promises under 0.03 eV, or once they are under 0.35 eV/Å and two steps have gained under 0.03 eV.", "check_against_measurements": {"summary": "This method failed its comparison with measurements on such contacts. Against published electron barriers of 28 contacts on ZnO and β-Ga₂O₃, it was 0.57 eV off (root mean square), and 0.28 eV too low on average. The difference between two contacts was 0.75 eV off, which is worse than the 0.25 eV of predicting none, as it makes barriers vary with the metal far more than measured ones do. Compounds and interface energies are unchecked. That comparison came before the search was made to favour stoichiometric faces, and a rerun of most of its cases was still worse than predicting none. The calculated gaps of ZnO and β-Ga₂O₃ are only 2.50 and 4.19 eV, against a measured 3.35 (as quoted in Allen's thesis, University of Canterbury, 2008) and 4.88 (as quoted by Mock et al., Physical Review B 96, 245205, 2017), so hole barriers are probably too low. So these values are this method's, and aren't known to be a real contact's.", "properties": {}}, "notes": ["with one cell, the barrier is that of the arrangement found, and another search could give a different one", "every interface is clean and at 0 K; the search lets the outer 3 to 4 Å of each crystal mix, which for a reactive metal can take up most or all of the contact, as that may be only 11 Å thick", "the search is short and can miss the lowest arrangement, and the barriers have no image lowering or band bending", "the k-mesh is shifted to leave out the zone's centre, so states at a band's very edge aren't sampled; a negative barrier means that the Fermi level lies in the band, and its size is rough", "VASP supplied the band edges' small steps from the k-mesh to the true extrema, and the spin–orbit shift", "in choosing the cells, any more or less O than a stoichiometric face has was priced at whichever end of the semiconductor's range of chemical potentials favours it least"], "electron_barrier_eV": 1.61, "hole_barrier_eV": 3.02, "hse06_band_gap_eV": 4.62, "interface_energy_J_per_m2": 1.27, "interface_energy_with_no_reservoir_J_per_m2": 1.6, "values_are": "means over the cells", "cells_without_a_result": 0, "barrier_standard_error_eV": 0.27, "barrier_standard_error_is": "from the 0.27 eV by which such a contact's cells usually scatter", "chemical_potentials_against_the_elements_eV": {"Ga": -2.59, "O": -1.72, "Pt": -0.67, "Sn": -0.67}, "cells": [{"contact_face": "(0001)", "contact_strains_percent": [4.3, 4.3], "area_angstrom2": 64.5, "formula": "Ga66O99Pt24Sn28", "electron_barrier_eV": 1.61, "hole_barrier_eV": 3.02, "interface_energy_J_per_m2": 1.27, "k_mesh": [4, 4, 1], "largest_force_eV_per_angstrom": 0.092, "relaxation_settled": true, "thickest_mixed_layer_angstrom": 0.0, "contact_atoms": 52, "contact_atoms_over_3.6_angstrom_from_the_semiconductors": 38, "structure_from_the_learned_potential": {"lattice_angstrom": [[0.0, 8.633, 0.0], [-7.476, -4.317, 0.0], [-3.724, -5.027, 42.415]], "species": ["Sn", "Sn", "Sn", "Sn", "Pt", "Pt", "Pt", "Pt", "Sn", "Sn", "Sn", "Sn", "Ga", "Ga", "Ga", "O", "O", "O", "O", "O", "O", "O", "O", "O", "Ga", "Ga", "Ga", "Ga", "Ga", "Ga", "O", "O", "O", "O", "O", "O", "O", "O", "O", "Ga", "Ga", "Ga", "Ga", "Ga", "Ga", "O", "O", "O", "O", "O", "O", "O", "O", "O", "Ga", "Ga", "Ga", "Ga", "Ga", "Ga", "O", "O", "O", "O", "O", "O", "O", "O", "O", "Ga", "Ga", "Ga", "Ga", "Ga", "Ga", "O", "O", "O", "O", "O", "O", "O", "O", "O", "Ga", "Ga", "Ga", "Ga", "Ga", "Ga", "O", "O", "O", "O", "O", "O", "O", "O", "O", "Ga", "Ga", "Ga", "Ga", "Ga", "Ga", "O", "O", "O", "O", "O", "O", "O", "O", "O", "Ga", "Ga", "Ga", "Ga", "Ga", "Ga", "O", "O", "O", "O", "O", "O", "O", "O", "O", "Ga", "Ga", "Ga", "Ga", "Ga", "Ga", "O", "O", "O", "O", "O", "O", "O", "O", "O", "Ga", "Ga", "Ga", "Ga", "Ga", "Ga", "O", "O", "O", "O", "O", "O", "O", "O", "O", "Ga", "Ga", "Ga", "Ga", "Ga", "Ga", "O", "O", "O", "O", "O", "O", "O", "O", "O", "Ga", "Ga", "Ga", "Sn", "Sn", "Sn", "Sn", "Pt", "Pt", "Pt", "Pt", "Sn", "Sn", "Sn", "Sn", "Pt", "Pt", "Pt", "Pt", "Sn", "Sn", "Sn", "Sn", "Pt", "Pt", "Pt", "Pt", "Sn", "Sn", "Sn", "Sn", "Pt", "Pt", "Pt", "Pt", "Sn", "Sn", "Sn", "Sn", "Pt", "Pt", "Pt", "Pt"], "cartesian_positions_angstrom": [[-1.288, 3.711, -16.098], [-1.13, 7.886, -16.093], [-5.085, 1.33, -16.091], [-4.992, -2.868, -15.752], [-0.023, 5.748, -14.669], [-4.193, -0.558, -14.299], [-7.406, -3.341, -14.301], [-3.378, 3.924, -14.282], [-2.507, 1.453, -13.814], [-6.835, -0.837, -13.425], [-5.839, 3.137, -13.437], [-2.307, 6.344, -13.408], [-4.672, -0.03, -11.854], [-0.134, 0.289, -11.858], [-2.673, 4.06, -11.848], [-6.58, -0.031, -11.435], [-6.653, 2.952, -11.439], [-1.72, 5.717, -11.422], [-4.123, 1.597, -11.239], [-1.537, 2.772, -11.233], [-1.813, -0.058, -11.237], [-3.981, -1.545, -11.117], [-4.323, 4.216, -11.099], [-6.643, -2.68, -11.11], [-7.473, 1.441, -10.49], [-4.985, -2.879, -10.249], [-2.492, 1.435, -10.247], [-7.477, -1.461, -9.881], [-2.508, 7.199, -9.884], [-4.965, 2.888, -9.88], [-5.963, 1.447, -9.101], [-0.746, 4.442, -9.096], [-0.762, 7.058, -9.096], [-3.249, 0.112, -8.944], [-0.967, 1.442, -8.943], [-3.258, 2.754, -8.94], [-5.765, -1.54, -8.936], [-3.434, 5.764, -8.933], [-5.752, 4.409, -8.931], [-0.004, 8.619, -8.138], [-2.478, 4.318, -8.139], [-4.992, 0.009, -8.139], [-7.477, 1.439, -7.611], [-2.492, 1.439, -7.499], [-4.984, -2.879, -7.493], [-6.503, 0.019, -6.768], [-6.732, 2.99, -6.766], [-1.715, 5.623, -6.766], [-1.507, -0.016, -6.738], [-1.724, 3.018, -6.738], [-4.243, 1.313, -6.738], [-4.0, 4.314, -6.707], [-6.723, -3.009, -6.705], [-4.228, -1.306, -6.708], [0.011, 2.894, -5.904], [-2.484, -1.456, -5.904], [-5.003, 2.878, -5.904], [-4.974, 0.002, -5.297], [-7.484, -4.309, -5.296], [-2.495, 4.306, -5.296], [-3.239, -0.127, -4.491], [-0.763, 1.574, -4.49], [-3.473, 2.869, -4.491], [-5.745, 4.185, -4.493], [-3.244, 5.882, -4.493], [-5.962, -1.434, -4.493], [-0.753, 4.191, -4.497], [-5.745, 1.568, -4.496], [-0.977, 7.19, -4.497], [-2.492, 1.439, -3.657], [-4.984, -2.878, -3.657], [0.0, 5.755, -3.657], [0.0, 2.878, -3.064], [-2.492, -1.439, -3.064], [-4.984, 2.878, -3.064], [-6.72, 0.128, -2.24], [-1.736, 2.75, -2.24], [-6.498, -2.878, -2.24], [-1.736, 0.128, -2.24], [-4.228, -1.567, -2.24], [-1.513, 5.755, -2.24], [-4.228, 4.445, -2.24], [-6.72, 2.75, -2.24], [-4.005, 1.439, -2.24], [-4.984, 0.0, -1.417], [-7.476, -4.316, -1.417], [-2.492, 4.316, -1.417], [-2.492, 1.439, -0.823], [-4.984, 5.755, -0.823], [-7.476, 1.439, -0.823], [-0.757, 1.311, 0.0], [-5.741, -1.311, 0.0], [-0.979, 4.316, 0.0], [-3.249, 5.627, 0.0], [-0.757, 7.322, 0.0], [-3.471, 0.0, 0.0], [-5.741, 1.311, 0.0], [-3.249, 3.006, 0.0], [-5.963, 4.316, 0.0], [0.0, 2.878, 0.823], [-2.492, -1.439, 0.823], [-4.984, 2.878, 0.823], [-4.984, 0.0, 1.417], [-7.476, -4.316, 1.417], [-2.492, 4.316, 1.417], [-4.228, 1.567, 2.24], [-6.72, -0.128, 2.24], [-4.005, -1.439, 2.24], [-6.72, -2.75, 2.24], [-1.736, -0.128, 2.24], [-6.498, 2.878, 2.24], [-1.736, 5.884, 2.24], [-4.228, 4.188, 2.24], [-1.513, 2.878, 2.24], [-2.492, 1.439, 3.064], [-4.984, -2.878, 3.064], [0.0, 5.755, 3.064], [0.0, 2.878, 3.657], [-2.492, -1.439, 3.657], [-4.984, 2.878, 3.657], [-5.745, -1.568, 4.497], [-3.239, 0.127, 4.491], [-5.962, 1.434, 4.493], [-0.763, 7.058, 4.491], [-5.745, 4.448, 4.494], [-0.977, 1.442, 4.497], [-3.245, 2.752, 4.494], [-0.754, 4.442, 4.497], [-3.473, 5.764, 4.491], [-4.974, -0.003, 5.297], [-7.484, -4.325, 5.297], [-2.495, 4.327, 5.297], [-2.483, 1.456, 5.904], [-5.004, -2.879, 5.904], [0.011, 5.74, 5.904], [-6.723, 3.01, 6.706], [-4.228, 1.306, 6.707], [-4.0, 4.319, 6.707], [-4.243, -1.313, 6.736], [-1.506, 0.016, 6.738], [-1.724, 5.615, 6.738], [-1.713, 3.01, 6.766], [-6.734, -2.989, 6.768], [-6.504, -0.019, 6.766], [-4.983, 2.878, 7.493], [-2.492, 7.195, 7.498], [0.001, 2.879, 7.612], [-0.003, 0.014, 8.139], [-2.477, 4.315, 8.138], [-4.994, -0.01, 8.138], [-5.766, 1.542, 8.932], [-3.433, 2.871, 8.931], [-5.751, 4.225, 8.936], [-3.248, -0.117, 8.939], [-0.963, 7.19, 8.943], [-3.258, 5.878, 8.941], [-5.966, -1.447, 9.099], [-0.747, 4.19, 9.099], [-0.765, 1.575, 9.103], [-2.512, 1.427, 9.876], [-7.473, 1.459, 9.882], [-4.965, 5.748, 9.881], [-2.489, 7.194, 10.246], [-4.982, 2.882, 10.248], [-0.005, 2.878, 10.493], [-3.982, 1.54, 11.097], [-4.322, 4.417, 11.106], [-6.641, 2.68, 11.114], [-1.814, 0.055, 11.236], [-4.124, -1.599, 11.234], [-1.533, 5.861, 11.236], [-6.579, 0.036, 11.422], [-6.652, -2.947, 11.439], [-1.719, 2.927, 11.449], [-4.666, 0.03, 11.845], [-0.132, 8.351, 11.852], [-2.674, 4.582, 11.857], [-6.821, 0.859, 13.4], [-2.281, 2.321, 13.446], [-5.829, -3.128, 13.429], [-2.491, -1.414, 13.813], [-4.191, 0.576, 14.28], [-7.388, 3.347, 14.298], [-3.375, 4.755, 14.301], [-7.448, -1.406, 14.676], [-4.974, 2.896, 15.756], [-1.264, 4.941, 16.089], [-5.041, -1.336, 16.099], [-1.082, 0.762, 16.093], [-3.627, 0.805, 17.028], [-7.452, -1.424, 17.388], [-3.816, 5.071, 17.092], [-7.434, 2.794, 17.092], [-2.517, 2.918, 18.544], [-6.171, 0.76, 18.551], [-2.467, 7.194, 18.503], [-6.211, 4.996, 18.568], [-3.703, 0.718, 19.746], [-7.462, -1.426, 20.006], [-3.724, 5.053, 19.846], [-7.464, 2.877, 19.848], [-1.222, 0.717, 21.211], [-4.966, -1.431, 21.211], [-1.236, 5.048, 21.223], [-4.966, 2.895, 21.198], [-3.725, 0.733, 22.413], [-7.459, -1.453, 22.673], [-3.726, 5.05, 22.573], [-7.449, 2.885, 22.573], [-2.479, 2.939, 23.875], [-6.263, 0.708, 23.87], [-2.433, 7.174, 23.856], [-6.211, 5.034, 23.922], [-3.729, 0.723, 25.028], [-7.577, -1.47, 25.391], [-3.702, 5.14, 25.327], [-7.391, 2.816, 25.33]]}, "structure_relaxed_in_r2scan": {"lattice_angstrom": [[0.0, 8.633, 0.0], [-7.476, -4.317, 0.0], [-3.706, -5.02, 42.413]], "species": ["Sn", "Sn", "Sn", "Sn", "Pt", "Pt", "Pt", "Pt", "Sn", "Sn", "Sn", "Sn", "Ga", "Ga", "Ga", "O", "O", "O", "O", "O", "O", "O", "O", "O", "Ga", "Ga", "Ga", "Ga", "Ga", "Ga", "O", "O", "O", "O", "O", "O", "O", "O", "O", "Ga", "Ga", "Ga", "Ga", "Ga", "Ga", "O", "O", "O", "O", "O", "O", "O", "O", "O", "Ga", "Ga", "Ga", "Ga", "Ga", "Ga", "O", "O", "O", "O", "O", "O", "O", "O", "O", "Ga", "Ga", "Ga", "Ga", "Ga", "Ga", "O", "O", "O", "O", "O", "O", "O", "O", "O", "Ga", "Ga", "Ga", "Ga", "Ga", "Ga", "O", "O", "O", "O", "O", "O", "O", "O", "O", "Ga", "Ga", "Ga", "Ga", "Ga", "Ga", "O", "O", "O", "O", "O", "O", "O", "O", "O", "Ga", "Ga", "Ga", "Ga", "Ga", "Ga", "O", "O", "O", "O", "O", "O", "O", "O", "O", "Ga", "Ga", "Ga", "Ga", "Ga", "Ga", "O", "O", "O", "O", "O", "O", "O", "O", "O", "Ga", "Ga", "Ga", "Ga", "Ga", "Ga", "O", "O", "O", "O", "O", "O", "O", "O", "O", "Ga", "Ga", "Ga", "Ga", "Ga", "Ga", "O", "O", "O", "O", "O", "O", "O", "O", "O", "Ga", "Ga", "Ga", "Sn", "Sn", "Sn", "Sn", "Pt", "Pt", "Pt", "Pt", "Sn", "Sn", "Sn", "Sn", "Pt", "Pt", "Pt", "Pt", "Sn", "Sn", "Sn", "Sn", "Pt", "Pt", "Pt", "Pt", "Sn", "Sn", "Sn", "Sn", "Pt", "Pt", "Pt", "Pt", "Sn", "Sn", "Sn", "Sn", "Pt", "Pt", "Pt", "Pt"], "cartesian_positions_angstrom": [[-1.309, 3.675, -16.094], [-1.158, 7.865, -16.093], [-5.096, 1.295, -16.075], [-4.999, -2.901, -15.751], [-0.038, 5.763, -14.669], [-4.179, -0.568, -14.288], [-7.405, -3.343, -14.3], [-3.382, 3.912, -14.274], [-2.497, 1.445, -13.804], [-6.802, -0.818, -13.461], [-5.859, 3.154, -13.45], [-2.304, 6.338, -13.413], [-4.676, -0.037, -11.853], [-0.125, 0.298, -11.856], [-2.676, 4.065, -11.849], [-6.589, -0.039, -11.411], [-6.639, 2.958, -11.406], [-1.73, 5.728, -11.387], [-4.131, 1.583, -11.201], [-1.544, 2.786, -11.195], [-1.796, -0.054, -11.202], [-3.992, -1.53, -11.068], [-4.311, 4.223, -11.062], [-6.644, -2.687, -11.07], [-7.472, 1.442, -10.497], [-4.984, -2.877, -10.228], [-2.492, 1.437, -10.228], [-7.477, -1.447, -9.882], [-2.498, 7.197, -9.881], [-4.973, 2.884, -9.881], [-5.965, 1.445, -9.076], [-0.748, 4.447, -9.071], [-0.756, 7.061, -9.072], [-3.243, 0.111, -8.918], [-0.965, 1.452, -8.916], [-3.265, 2.751, -8.914], [-5.772, -1.541, -8.906], [-3.433, 5.771, -8.903], [-5.747, 4.406, -8.904], [-0.005, 8.622, -8.139], [-2.478, 4.317, -8.14], [-4.99, 0.01, -8.14], [-7.477, 1.439, -7.615], [-2.491, 1.439, -7.496], [-4.984, -2.878, -7.489], [-6.504, 0.023, -6.749], [-6.734, 2.988, -6.749], [-1.713, 5.622, -6.748], [-1.509, -0.014, -6.718], [-1.724, 3.016, -6.718], [-4.241, 1.314, -6.719], [-4.002, 4.316, -6.688], [-6.721, -3.008, -6.688], [-4.228, -1.308, -6.689], [0.013, 2.894, -5.902], [-2.484, -1.458, -5.902], [-5.004, 2.88, -5.903], [-4.974, 0.003, -5.301], [-7.483, -4.309, -5.3], [-2.494, 4.306, -5.3], [-3.242, -0.126, -4.478], [-0.761, 1.572, -4.477], [-3.472, 2.871, -4.478], [-5.747, 4.185, -4.479], [-3.242, 5.879, -4.479], [-5.962, -1.431, -4.479], [-0.755, 4.191, -4.484], [-5.744, 1.567, -4.484], [-0.977, 7.192, -4.484], [-2.492, 1.439, -3.657], [-4.984, -2.878, -3.657], [0.0, 5.755, -3.657], [0.0, 2.878, -3.064], [-2.492, -1.439, -3.064], [-4.984, 2.878, -3.064], [-6.72, 0.128, -2.24], [-1.736, 2.75, -2.24], [-6.498, -2.878, -2.24], [-1.736, 0.128, -2.24], [-4.228, -1.567, -2.24], [-1.513, 5.755, -2.24], [-4.228, 4.445, -2.24], [-6.72, 2.75, -2.24], [-4.005, 1.439, -2.24], [-4.984, 0.0, -1.417], [-7.476, -4.316, -1.417], [-2.492, 4.316, -1.417], [-2.492, 1.439, -0.823], [-4.984, 5.755, -0.823], [-7.476, 1.439, -0.823], [-0.757, 1.311, 0.0], [-5.741, -1.311, 0.0], [-0.979, 4.316, 0.0], [-3.249, 5.627, 0.0], [-0.757, 7.322, 0.0], [-3.471, 0.0, 0.0], [-5.741, 1.311, 0.0], [-3.249, 3.006, 0.0], [-5.963, 4.316, 0.0], [0.0, 2.878, 0.823], [-2.492, -1.439, 0.823], [-4.984, 2.878, 0.823], [-4.984, 0.0, 1.417], [-7.476, -4.316, 1.417], [-2.492, 4.316, 1.417], [-4.228, 1.567, 2.24], [-6.72, -0.128, 2.24], [-4.005, -1.439, 2.24], [-6.72, -2.75, 2.24], [-1.736, -0.128, 2.24], [-6.498, 2.878, 2.24], [-1.736, 5.884, 2.24], [-4.228, 4.188, 2.24], [-1.513, 2.878, 2.24], [-2.492, 1.439, 3.064], [-4.984, -2.878, 3.064], [0.0, 5.755, 3.064], [0.0, 2.878, 3.657], [-2.492, -1.439, 3.657], [-4.984, 2.878, 3.657], [-5.744, -1.567, 4.484], [-3.242, 0.127, 4.478], [-5.962, 1.431, 4.479], [-0.761, 7.062, 4.478], [-5.748, 4.448, 4.479], [-0.977, 1.442, 4.484], [-3.242, 2.755, 4.479], [-0.755, 4.443, 4.484], [-3.473, 5.762, 4.477], [-4.974, -0.003, 5.3], [-7.484, -4.323, 5.3], [-2.494, 4.328, 5.3], [-2.484, 1.459, 5.903], [-5.005, -2.879, 5.903], [0.013, 5.74, 5.903], [-6.72, 3.009, 6.688], [-4.228, 1.308, 6.689], [-4.003, 4.318, 6.688], [-4.241, -1.314, 6.718], [-1.509, 0.015, 6.719], [-1.724, 5.618, 6.719], [-1.711, 3.012, 6.748], [-6.735, -2.988, 6.75], [-6.504, -0.02, 6.749], [-4.983, 2.878, 7.489], [-2.492, 7.195, 7.496], [0.001, 2.88, 7.616], [-0.005, 0.012, 8.14], [-2.479, 4.317, 8.139], [-4.991, -0.009, 8.14], [-5.772, 1.545, 8.905], [-3.432, 2.865, 8.903], [-5.747, 4.23, 8.906], [-3.242, -0.112, 8.915], [-0.964, 7.182, 8.918], [-3.263, 5.882, 8.916], [-5.967, -1.443, 9.072], [-0.751, 4.189, 9.074], [-0.758, 1.574, 9.077], [-2.5, 1.433, 9.88], [-7.474, 1.45, 9.883], [-4.974, 5.753, 9.88], [-2.488, 7.194, 10.229], [-4.983, 2.882, 10.228], [-0.003, 2.881, 10.499], [-3.989, 1.535, 11.06], [-4.311, 4.413, 11.066], [-6.644, 2.694, 11.074], [-1.796, 0.053, 11.201], [-4.132, -1.582, 11.195], [-1.543, 5.847, 11.202], [-6.583, 0.052, 11.391], [-6.64, -2.948, 11.405], [-1.725, 2.913, 11.418], [-4.666, 0.041, 11.845], [-0.122, 8.35, 11.858], [-2.68, 4.573, 11.858], [-6.805, 0.853, 13.421], [-2.288, 2.351, 13.473], [-5.832, -3.125, 13.439], [-2.498, -1.412, 13.807], [-4.197, 0.574, 14.276], [-7.391, 3.345, 14.298], [-3.385, 4.753, 14.292], [-7.442, -1.411, 14.672], [-4.991, 2.881, 15.756], [-1.29, 4.924, 16.081], [-5.057, -1.36, 16.095], [-1.115, 0.743, 16.087], [-3.653, 0.789, 17.036], [-7.487, -1.436, 17.39], [-3.836, 5.054, 17.092], [-7.457, 2.773, 17.106], [-2.535, 2.914, 18.542], [-6.185, 0.762, 18.556], [-2.47, 7.196, 18.501], [-6.213, 5.004, 18.566], [-3.711, 0.73, 19.754], [-7.426, -1.414, 20.01], [-3.719, 5.061, 19.849], [-7.471, 2.895, 19.865], [-1.224, 0.736, 21.205], [-4.949, -1.422, 21.216], [-1.228, 5.047, 21.219], [-4.97, 2.902, 21.19], [-3.72, 0.772, 22.406], [-7.438, -1.434, 22.661], [-3.718, 5.046, 22.556], [-7.445, 2.896, 22.565], [-2.467, 2.93, 23.87], [-6.245, 0.72, 23.863], [-2.424, 7.156, 23.851], [-6.211, 5.037, 23.912], [-3.718, 0.686, 25.027], [-7.582, -1.5, 25.379], [-3.697, 5.116, 25.313], [-7.393, 2.795, 25.324]]}}], "notes_on_the_results": {"notes": ["the search could add or remove atoms at the chemical potentials given, as if from a reservoir, and the interface energy includes what that gained; had the two crystals been their only source, with pure elements left over, the same cells would give 1.60 J/m², or less if those elements reacted in turn"]}, "run_times": ["structure search with the learned potential PET-MAD (217 atoms): 877 s on 16 vCPUs (Intel Xeon).", "r²SCAN relaxation in our DFT code (217 atoms): 352 s on 16 vCPUs (Intel Xeon).", "r²SCAN single point in our DFT code (217 atoms): 1,036 s on 60 vCPUs (Intel Xeon)."]}